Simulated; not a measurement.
{"formula": "ZrTiTa2", "space_group": "F-43m", "property": "magnetic ordering temperature, exchange couplings and magnons", "method": {"name": "r²SCAN linear response, with a classical Monte Carlo", "program": "The DFT code and UppASD 6.0.2"}, "notes": ["The spins are turned slightly, with all the electrons free to relax, and the energy is mapped on E = −Σ J e·e over pairs of unit vectors, so a positive J favours parallel spins.", "The Curie–Weiss temperature is much rougher than an ordering temperature, and can have the wrong sign where couplings compete.", "A coupling's neighbours are the number of such pairs that an atom of its first site has, on average.", "An element's sites are numbered as they come in the structure.", "The values leave out spin–orbit coupling.", "The remaining notes are on the crystal's structure and ground state.", "r²SCAN can give a metal moments that are too large, or that the real one lacks, and can choose the wrong order."], "caution": "Some of these results are doubtful; see the notes after them.", "values": {"curie_temperature_K": 490, "mean_field_temperature_K": 668, "curie_weiss_temperature_K": 382, "model_keeps_the_order": true, "magnon_bandwidth_meV": 273, "spin_wave_stiffness_meV_Å2": 584, "exchange_stiffness_pJ_per_m": 4.4, "mean_spins_with_what_they_induce_μB": {"Ti": 2.21, "Ta2": 0.76}, "chief_couplings": [{"pair": "Ti–Ta2", "distance_Å": 3.37, "neighbours": 6, "spins": "opposed", "J_meV": -17.6}, {"pair": "Ti–Ta2", "distance_Å": 5.83, "neighbours": 8, "spins": "opposed", "J_meV": 4.0}, {"pair": "Ti–Ta2", "distance_Å": 7.53, "neighbours": 24, "spins": "opposed", "J_meV": 0.45}, {"pair": "Ti–Ti", "distance_Å": 4.76, "neighbours": 12, "spins": "parallel", "J_meV": 9.7}, {"pair": "Ti–Ti", "distance_Å": 6.73, "neighbours": 6, "spins": "parallel", "J_meV": 5.3}, {"pair": "Ta2–Ta2", "distance_Å": 4.76, "neighbours": 12, "spins": "parallel", "J_meV": 2.4}]}, "structure": {"cell": {"a": 6.735}, "sites": [["Zr", "4a", 0, 0, 0], ["Ti", "4c", 0.25, 0.25, 0.25], ["Ta", "4b", 0.5, 0.5, 0.5], ["Ta", "4d", 0.75, 0.75, 0.75]], "relaxed_in": "r²SCAN", "starting_structure": "a calculated one from the Open Quantum Materials Database"}, "ground_state": {"method": "r²SCAN", "program": "dft", "energy_above_hull_meV_per_atom": 114, "magnetic_order": "ferromagnetic"}, "notes_on_the_results": {"notes": ["In this calculation it is a metal. The moments on Zr (0.32 μB) and Ta1 (0.32 μB) count as induced, and not as spins. Induced moments are by Hirshfeld's partitioning.", "All of one atom's couplings add up to: Ti +206, Ta2 +97.2 meV. In such a sum each counts as positive where it favours this order. The model fades them out between 12 and 24 Å, and each sum is of the faded ones, though the chief couplings are given whole. In the model, parallel spins lie 59 meV per spin above this order, with the structure held.", "In the model this order is stable against every small turn, so no spiral, canting or other order lies lower.", "Pairs with the small moments of Ta2 carry 66% of the couplings. Such moments change their size as they turn, which the model leaves out, so the temperatures are rough. Couplings that oppose this order cancel 32% of those that favour it. The Monte Carlo's figure is sensitive to errors in that share. In a ferrimagnet the Curie–Weiss temperature describes only the susceptibility far above the transition, and says little about the transition itself.", "The magnons are from linear spin-wave theory without anisotropy. The higher magnons would be broadened by the electrons' spin flips.", "The response is on a k-mesh of 1,331 points, with a smearing of 0.1 eV.", "A metal's distant couplings converge slowly. In our test on 142 metals of up to 16 atoms, by the force theorem, a k-mesh 1.5 times as fine, with the couplings faded out by 36 Å, changed the mean-field temperature by a median 1%. It changed those stiffnesses and magnon speeds that we would give as values by a median 3%, and one in ten by over 14%, and it reversed the order's stability against small turns in 9 of the metals."]}, "run_times": {"this_property": ["r²SCAN single point (4 atoms, 6×6×6 k-mesh, spin-polarised, light settings): 10 s on 4 vCPUs (Intel Xeon).", "r²SCAN single point with exchange couplings (4 atoms, 11×11×11 k-mesh, spin-polarised): 8.0 min on 8 vCPUs (Intel Xeon).", "UppASD, classical Heisenberg Monte Carlo temperature scan with the model's ground state and spin waves (2 spins and 1,502 couplings per cell, supercells of some thousands of spins): 4.6 min on 4 vCPUs (AMD EPYC).", "Together these used 83 vCPU-minutes."]}}